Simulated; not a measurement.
{"formula": "Sc2MnNiGa4", "space_group": "Amm2", "property": "magnetic moments under pressure", "method": {"name": "r²SCAN, from cells of slightly less and more volume with the shape and atoms relaxed, at 0 K", "program": "dft", "known_error": "In our tests of r²SCAN on three strongly magnetic metals, the net moment's fall with pressure was within 12% of the measured one in two of them, but three times too small in YFe₂, and in 29 crystals whose d ln m/d ln V was 1 or more, another meta-GGA found no magnetic order in half, and typically differed by a factor of two in the rest."}, "notes": ["The remaining notes are on the crystal's structure and ground state.", "r²SCAN can give a metal moments that are too large, or that the real one lacks, and can choose the wrong order."], "structure": {"cell": {"a": 6.333, "b": 4.132, "c": 9.834}, "sites": [["Sc", "2a", 0, 0, 0], ["Sc", "2b", 0.5, 0, 0.1559], ["Mn", "2a", 0, 0, 0.284], ["Ni", "2b", 0.5, 0, 0.8745], ["Ga", "4c", 0.2071, 0, 0.7085], ["Ga", "4c", 0.306, 0, 0.448]], "relaxed_in": "r²SCAN", "starting_structure": "a calculated one from the Open Quantum Materials Database"}, "values": {"log_moment_slope_with_log_volume": 0.76, "hydrostatic_bulk_modulus_GPa": 103}, "ground_state": {"method": "r²SCAN", "program": "dft", "energy_above_hull_meV_per_atom": 58, "magnetic_order": "antiferromagnetic"}, "notes_on_the_results": {"notes": ["With 2% less and more volume (steps of 0.02 in ln V), and the shape and atoms relaxed, in the same magnetic order, the pressure changes by +2.15 and −1.97 GPa, which is a bulk modulus of 103 GPa. Each 1% of volume changes a by 0.32%, b by 0.28% and c by 0.40%.", "The integral of the spin density's size, which is 0.55 μB per atom, changes by −1.53% when squeezed and by +1.50% when stretched, so d ln m/d ln V is 0.76."]}, "run_times": {"this_property": ["r²SCAN relaxation in a fixed cell, 6 runs (16 atoms, 384 k-points, spin-polarised): from 61 s to 2.1 min (both of those: 2 steps) on 16 vCPUs, summing to 8.9 min."]}}